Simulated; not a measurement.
{"material": "amorphous Si₆₀H₁₉N₁₁C₁₀ at 2.290 g/cm³", "nominal_atomic_percent": {"C": 10.0, "H": 19.0, "N": 11.0, "Si": 60.0}, "how_its_cells_were_made": "Learned potentials (NEPs) cooled 6 melts of about 113 atoms (starting temperature 3300 to 3600 K) at 7.2 to 7.9 K/ps, at the stated density. Of several coolings of each, the amorphous one of lowest energy was annealed by the learned potential PET-MAD. The amorphous ones were 6 from NEP89. VASP, in r²SCAN+rVV10 without spin, then relaxed each glass's atoms at 0 K. Springs hindered gas molecules from forming while it was hot. The density is an input. So fast a quench leaves far more dangling bonds than a real film has, and the composition may really crystallise or unmix.", "caution": "Some of these results are doubtful; see the notes after them.", "cell": "Number 5 of 6. One cell's values scatter about the glass's.", "atoms_in_the_cell": {"C": 12, "H": 22, "N": 12, "Si": 69}, "structure": {"method": "A learned potential's quench, last relaxed in r²SCAN+rVV10 by our DFT code.", "cubic_cell_side_angstrom": 11.811, "positions_angstrom": {"C": [[6.27, 0.25, 1.48], [7.14, 10.95, 2.07], [9.6, 11.29, 4.94], [4.96, 11.61, 0.78], [8.86, 11.6, 10.9], [0.44, 0.39, 6.41], [1.46, 11.5, 5.52], [9.6, 9.07, 3.56], [9.24, 10.0, 4.68], [5.2, 10.24, 0.13], [0.16, 9.37, 7.36], [1.88, 0.09, 0.07]], "H": [[6.16, 10.22, 11.4], [6.68, 10.49, 2.95], [11.64, 8.29, 1.4], [8.61, 11.01, 11.79], [1.87, 0.38, 4.77], [6.86, 0.72, 0.68], [7.99, 0.38, 10.62], [1.0, 10.69, 4.94], [9.68, 0.45, 11.16], [4.43, 10.05, 11.18], [11.49, 9.37, 6.37], [8.09, 11.37, 2.4], [0.34, 10.52, 2.89], [9.55, 1.55, 0.98], [11.37, 0.68, 5.82], [4.8, 0.52, 11.78], [7.37, 10.15, 1.36], [11.38, 8.69, 7.97], [10.68, 8.86, 3.59], [10.33, 10.38, 1.31], [9.41, 9.51, 2.58], [7.5, 7.93, 0.14]], "N": [[0.49, 0.1, 9.3], [3.87, 8.03, 9.97], [10.6, 9.44, 10.45], [0.49, 11.35, 0.38], [1.62, 9.68, 10.31], [8.03, 9.41, 9.21], [5.6, 8.93, 7.67], [0.52, 8.45, 0.68], [7.62, 10.64, 6.82], [8.85, 1.56, 6.99], [8.75, 7.93, 6.92], [9.96, 11.19, 8.12]], "Si": [[1.54, 7.08, 0.33], [0.76, 6.62, 9.93], [3.91, 5.55, 7.92], [0.25, 9.76, 11.37], [9.01, 6.55, 5.86], [11.68, 11.13, 7.86], [8.31, 4.13, 2.27], [1.92, 8.75, 7.16], [9.92, 5.88, 2.38], [5.51, 1.82, 6.66], [9.61, 2.16, 8.45], [4.44, 10.36, 4.74], [0.01, 1.79, 9.09], [0.1, 4.52, 2.32], [11.37, 11.28, 1.87], [0.74, 3.82, 5.62], [2.92, 10.69, 6.44], [11.36, 5.87, 6.03], [11.34, 5.47, 8.36], [4.91, 6.86, 4.51], [5.77, 0.49, 8.66], [10.25, 0.85, 3.6], [4.34, 2.83, 3.37], [8.26, 2.27, 3.71], [2.18, 5.67, 2.08], [6.81, 6.4, 9.46], [6.0, 4.52, 8.31], [9.0, 11.67, 6.73], [3.54, 0.06, 8.45], [7.73, 2.54, 6.02], [1.03, 2.07, 7.05], [2.24, 8.35, 9.4], [6.4, 7.4, 2.77], [7.83, 4.69, 6.82], [5.71, 8.69, 5.85], [4.99, 0.79, 4.66], [10.45, 7.7, 10.14], [6.04, 2.61, 9.82], [6.21, 1.53, 2.86], [8.53, 7.82, 8.66], [2.39, 1.89, 2.53], [9.4, 10.42, 9.62], [6.37, 5.38, 1.62], [2.73, 7.43, 3.61], [3.83, 7.34, 11.61], [11.14, 4.27, 0.12], [9.28, 4.52, 8.71], [4.91, 4.48, 4.99], [4.98, 8.75, 1.32], [8.32, 2.95, 10.21], [9.78, 6.2, 0.03], [4.99, 7.62, 8.71], [3.34, 9.56, 2.8], [0.92, 3.36, 10.5], [6.77, 10.17, 8.25], [2.13, 2.01, 0.2], [3.26, 2.26, 7.71], [1.63, 7.02, 5.62], [4.15, 3.15, 11.22], [7.47, 6.44, 11.66], [1.97, 11.36, 10.07], [3.13, 11.58, 1.54], [9.29, 2.93, 0.49], [8.02, 9.2, 5.92], [0.33, 2.56, 3.63], [2.97, 3.96, 9.39], [4.18, 5.11, 0.74], [8.68, 7.4, 3.63], [2.8, 4.99, 5.91]]}}, "density": {"method": "It's an input.", "g_per_cm3": 2.29}, "pressure": {"method": "The static pressure at that density, in r²SCAN+rVV10 by our DFT code.", "known_error": "It was within 1.5 GPa of VASP's in 19 films. It depends on the quench, and isn't a prediction of a deposited film's stress.", "gpa": -0.1}, "thermal_conductivity": {"method": "Calculated by the harmonic theory of Allen and Feldman, in r²SCAN+rVV10 without spin, by our plane-wave PAW DFT code. That relaxed the cell's atoms again at its volume, to 0.003 eV/Å, and found its force constants by perturbation theory, at 500 eV and the k-point (¼, ¼, ¼). They were interpolated to 4×4×4 wavevectors. The long-ranged forces of the Born charges are left out in this cell, where the filled and empty levels at that k-point, which may be a defect's, lie within 0.5 eV, and the levels there are smeared by 0.05 eV. A mode's diffusivity sums its couplings to the others by the heat flux, and we gave that sum's delta function a Gaussian's standard deviation of 1.2 meV, which is four spacings of the lower half of the modes. The modes have Bose–Einstein statistics, and the structure is frozen at every temperature. Anharmonicity, the long free paths of sound waves, any electrons' heat and a film's interfaces are left out.", "known_error": "It failed its check, and can read far too low. For 17 films of silicon nitride, silicon and carbon at room temperature, it gave a median 0.7 of the measured value, and 0.4 to 1.0 for eight in ten. It told them apart no better than one constant does. Hydrogenated silicon came out at a third of the measured value, and a bulk diamond-like carbon at under a tenth. Three carbon films read 0.8 to 1.5 at room temperature, and 0.4 to 0.9 at 100 K.", "cautions": ["Some of these results are doubtful; see the notes after them."], "at_300_k_w_per_m_k": 0.682, "along_x_y_and_z_at_300_k_w_per_m_k": [0.704, 0.713, 0.63], "by_temperature_w_per_m_k": {"100 K": 0.385, "150 K": 0.52, "200 K": 0.601, "250 K": 0.651, "300 K": 0.682, "400 K": 0.718, "500 K": 0.737, "600 K": 0.748}, "notes_on_the_results": {"cautions": ["In this cell, halving or doubling the Gaussian changes the value at 100 K by 13%."]}}, "notes_on_the_results": {"caution": ["Some or all of this glass's cells have partly unmixed, into domains about as wide as a cell. So the values can depend on the cell's size, and needn't be a uniform glass's."]}, "run_times": ["r²SCAN+rVV10 relaxation, perturbation theory and Allen–Feldman sums in our DFT code (115 atoms): 549 s on 16 vCPUs (AMD EPYC)."]}